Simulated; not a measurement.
{"formula": "CaMnF5", "space_group": "C2/c", "property": "dielectric response", "method": {"name": "r²SCAN+U (U = 1.7 eV on Mn) finite displacements for the vibrations and the Born charges, by forces and Berry phases, and HSE06 perturbation theory for the electronic permittivity, at 0 K, in its magnetic order", "program": "dft", "known_error": "In our tests of this method on magnetic insulators in which HSE06 gave a value, most of them with a U, the electronic permittivity was typically 5% from the measured one (12 crystals, whose mean errors reached 10%), and the static one typically 7% (15, many measured at room temperature, whose mean errors reached 21%)."}, "notes": ["Perturbation theory here doesn't take r²SCAN with spin, so the electronic permittivity is HSE06's, on the same structure.", "The indices and the reflectance, at normal incidence, hold well below the gap and above the vibrations, and the polarisability is by Clausius and Mossotti's relation. A single permittivity is a mean over directions, and the single index and the reflectance follow from the mean electronic permittivity. The principal indices are listed lowest first, and the birefringence is their spread.", "Tensors have x along a and y in the plane of a and b, and a Born tensor is that of the atom at its site's listed position, with a row for each direction of the field. An element's sites are numbered in the structure's order.", "The listed frequencies are harmonic, at Γ and transverse, with each degenerate set given once. Stability away from Γ wasn't calculated.", "The remaining notes are on the crystal's structure and ground state.", "In our tests on five chlorides and bromides, the gap in r²SCAN with a U was up to 1.5 eV too narrow. We have tested no fluoride, whose gap may be several eV too narrow.", "r²SCAN+U can choose the wrong magnetic order, or give one to a crystal that really has none."], "caution": "Some of these results are doubtful; see the notes after them.", "structure": {"cell": {"a": 9.008, "b": 6.377, "c": 7.876, "beta": 116.19}, "sites": [["Ca", "4e", 0, 0.4552, 0.25], ["Mn", "4a", 0, 0, 0], ["F", "4e", 0, 0.0946, 0.25], ["F", "8f", 0.0103, 0.2971, 0.9681], ["F", "8f", 0.2253, 0.0161, 0.6167]], "relaxed_in": "r²SCAN+U (U = 1.7 eV on Mn)", "starting_structure": "a measured one from the Crystallography Open Database"}, "values": {"static_permittivity": 5.8, "electronic_permittivity": 2.16, "ionic_permittivity": 3.64, "refractive_index": 1.47, "principal_refractive_indices": [1.436, 1.478, 1.494], "birefringence": 0.058, "reflectance_below_the_gap": 0.036, "electronic_polarisability_Å3_per_formula_unit": 6.76, "static_permittivity_tensor": [[5.34, 0, -0.67], [0, 5.69, 0], [-0.67, 0, 6.39]], "electronic_permittivity_tensor": [[2.2, 0, 0.07], [0, 2.18, 0], [0.07, 0, 2.1]], "born_charges_e": [{"site": "Ca", "mean": 2.54, "tensor": [[2.64, 0, 0.13], [0, 2.58, 0], [0.16, 0, 2.39]]}, {"site": "Mn", "mean": 3.12, "tensor": [[3.26, -0.15, 0.21], [-0.09, 3.12, 0.11], [0.19, 0.15, 2.97]]}, {"site": "F1", "mean": -1.16, "tensor": [[-0.81, 0, 0.52], [0, -1.08, 0], [0.51, 0, -1.6]]}, {"site": "F2", "mean": -1.13, "tensor": [[-0.68, -0.13, 0.2], [-0.1, -1.74, 0.17], [0.2, 0.19, -0.98]]}, {"site": "F3", "mean": -1.11, "tensor": [[-1.86, -0.12, -0.63], [-0.08, -0.57, -0.02], [-0.63, -0.03, -0.9]]}], "infrared_active_frequencies_cm-1": [102, 132, 137, 162, 173, 192, 211, 225, 234, 243, 268, 289, 290, 297, 317, 384, 432, 489, 494, 602, 632], "permittivity_that_each_adds": [0.03, 0.02, 0.45, 0.0, 0.05, 0.41, 0.12, 0.0, 0.42, 0.48, 0.0, 0.35, 0.42, 0.01, 0.09, 0.01, 0.19, 0.29, 0.0, 0.32, 0.0], "other_optical_frequencies_cm-1": [24, 37, 63, 148, 179, 190, 205, 223, 227, 243, 252, 270, 313, 329, 392, 477, 592, 598], "highest_polar_longitudinal_frequency_cm-1": 731}, "ground_state": {"method": "r²SCAN+U", "program": "dft", "energy_above_hull_meV_per_atom": 0, "magnetic_order": "antiferromagnetic"}, "notes_on_the_results": {"notes": ["Of the 3.64 that the ions add to the mean permittivity, 0.48 comes from the vibration at 243 cm⁻¹ (kinetic energy 69% F and 21% Ca), 0.45 from that at 137 cm⁻¹ (48% Ca and 44% F) and 0.42 from that at 290 cm⁻¹ (54% F and 41% Ca). The polar vibrations' mean frequency, weighted by what each adds and taken over inverse squares, is 229 cm⁻¹. That leaves out those under 137 cm⁻¹, which together add only 0.05.", "The lowest optical vibration's kinetic energy is 100% F, and the highest one's 65% F and 35% Mn.", "The lowest vibration at Γ, at 24 cm⁻¹, is too near zero to tell whether the crystal would distort.", "The structure's symmetry forbids piezoelectricity.", "For comparison, the crystal was relaxed again and calculated wholly in PBEsol, with a U of 3.9 eV on Mn. Its volume there is 0.1% larger. Its gap on the k-mesh is then 2.11 eV. That gives a mean electronic permittivity of 2.39 and a static one of 6.51, with the lowest vibration at 37 cm⁻¹. That relaxation, and any run in PBEsol with phonons or Berry phases, count in this record's times, but not in its values.", "The remaining notes are on the crystal's structure and ground state.", "The crystal's relaxation began in space group P2/c with 28 atoms in the primitive cell, and ended within 0.03 Å of the higher symmetry of space group C2/c."]}, "run_times": {"this_property": ["r²SCAN+U finite-difference Γ-point phonons with their ground state (28 atoms, 36 k-points, spin-polarised): 39 min on 16 vCPUs (AMD EPYC).", "r²SCAN+U single point with Berry-phase polarisation, 22 runs (28 atoms, 80 k-points, spin-polarised): 94 s to 4.4 min each on 16 vCPUs (AMD EPYC), summing to 75 min.", "HSE06 single point (28 atoms, 18 k-points, spin-polarised): 4.6 min on 16 vCPUs (AMD EPYC).", "HSE06 DFPT permittivity and Born charges with their ground state (28 atoms, 18 k-points, spin-polarised): 17 min on 32 vCPUs (AMD EPYC).", "PBEsol+U single point, 2 runs (28 atoms, 24 k-points, spin-polarised): 13 to 16 s each on 4 vCPUs (AMD EPYC).", "PBEsol+U single point (28 atoms, 100 k-points, spin-polarised): 22 s on 16 vCPUs (AMD EPYC).", "PBEsol+U search for the lowest filling of the orbitals (28 atoms, 9 k-points, spin-polarised, light settings): 12 s on 4 vCPUs (AMD EPYC).", "PBEsol+U relaxation (28 atoms, 24 k-points, spin-polarised, 7 steps): 18 s on 16 vCPUs (AMD EPYC).", "PBEsol+U single point with band energies, 3 runs (28 atoms, 100 k-points, spin-polarised): from 30 s (bands at 34 k-points) to 43 s (bands at 71 k-points) on 16 vCPUs (AMD EPYC), summing to 1.8 min.", "PBEsol+U DFPT Γ-point phonons, permittivity and Born charges with their ground state (28 atoms, 36 k-points, 96-point k-mesh for the field's response in a reduced basis, spin-polarised): 31 min on 16 vCPUs (AMD EPYC).", "Together these used 50 vCPU-hours."]}}